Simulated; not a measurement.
{"formula": "Hf6C3ON2", "space_group": "C2/m", "property": "plasma frequency and Fermi velocity", "method": {"name": "r²SCAN", "program": "The DFT code and BoltzTraP2 26.3.1", "known_error": "In our tests on 28 metals, its plasma frequencies missed the measured ones by 13% in the median and were mostly too high, most of all in the magnets Fe and FeSn, at 1.7 and 2.6 times the measured."}, "notes": ["BoltzTraP2 interpolated the bands from 7743 irreducible k-points. The sums over the Fermi surface are at 300 K, without spin–orbit coupling. The plasma frequency is Drude's, unscreened. All electrons are taken to have one mean free path λ, which isn't calculated. Correlations that make electrons heavier are left out."], "values": {"plasma_frequency_eV": 5.06, "rms_fermi_velocity_1e5_m_per_s": 7.37, "resistivity_times_mean_free_path_1e-16_ohm_m2": 14.8, "lowest_plasma_frequency_eV": 4.21, "highest_plasma_frequency_eV": 5.97, "resistivity_times_mean_free_path_along_best_axis_1e-16_ohm_m2": 11.2, "resistivity_times_mean_free_path_along_worst_axis_1e-16_ohm_m2": 20.3}, "structure": {"cell": {"a": 14.162, "b": 3.24, "c": 6.505, "beta": 103.49}, "sites": [["Hf", "4i", 0.1669, 0, 0.0853], ["Hf", "4i", 0.1717, 0, 0.5831], ["Hf", "4i", 0.4984, 0, 0.7646], ["C", "2a", 0, 0, 0], ["C", "4i", 0.3343, 0, 0.6657], ["O", "2c", 0, 0, 0.5], ["N", "4i", 0.3355, 0, 0.1711]], "relaxed_in": "r²SCAN", "starting_structure": "a calculated one from the Alexandria database"}, "ground_state": {"method": "r²SCAN", "program": "dft", "energy_above_hull_meV_per_atom": 38, "magnetic_order": "none"}, "notes_on_the_results": {"notes": ["The plasma frequency is 5.97 eV along b, 4.84 at 20° from the normal to the ab plane and 4.21 at 20° from a, with a root mean square of 5.06. On their own k-mesh, these sums have 0.22 states per eV and atom at the Fermi level.", "The resistivity times λ is 11.2 × 10⁻¹⁶ Ω m² along b, 15.7 at 20° from the normal to the ab plane and 20.3 at 2° from [10−1], with a harmonic mean of 14.8."]}, "run_times": {"this_property": ["r²SCAN single point with band energies, 13 runs (12 atoms, 288 k-points): from 14 s (bands at 144 k-points) to 52 s (bands at 1,936 k-points) on 16 vCPUs (AMD EPYC), summing to 7.2 min.", "BoltzTraP2, band interpolation and Boltzmann transport, 4 runs (12 atoms, 5 bands): from 9 s (384 irreducible k-points) to 52 s (2,799 irreducible k-points) on 4 vCPUs (AMD EPYC), summing to 87 s.", "BoltzTraP2, band interpolation and Boltzmann transport (12 atoms, 5 bands, 7,743 irreducible k-points): 2.4 min on 32 vCPUs (Intel Xeon).", "Together these used 3.3 vCPU-hours."]}}